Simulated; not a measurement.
{"formula": "AuScS2", "space_group": "R3m", "property": "piezoelectric response", "method": {"name": "r²SCAN, from the Berry phases and stresses of strained cells, the Born charges and the vibrations at Γ, at 0 K", "program": "dft", "known_error": "In our tests of r²SCAN on three crystals like wurtzite, d₃₃ was 2 to 20% from the measured one, and a soft crystal's coefficients, or those whose electrons' and atoms' parts largely cancel, can be much further off."}, "notes": ["The values leave out spin–orbit coupling."], "caution": "The crystal's structure or ground state is in some doubt; see the notes after the results.", "values": {"largest_longitudinal_e_C_per_m2": null, "largest_longitudinal_d_pC_per_N": null, "largest_shear_d_pC_per_N": null, "size_of_hydrostatic_d_pC_per_N": null, "largest_longitudinal_g_mV_m_per_N": null, "largest_thickness_coupling_k2_percent": null, "largest_shear_thickness_coupling_k2_percent": null, "largest_clamped_film_e31f_C_per_m2": null, "largest_harvesting_figure_GPa": null, "e_C_per_m2": null, "d_pC_per_N": null}, "structure": {"cell": {"a": 3.737, "c": 20.407}, "sites": [["Au", "3a", 0, 0, 0], ["Sc", "3a", 0, 0, 0.1524], ["S", "3a", 0, 0, 0.4129], ["S", "3a", 0, 0, 0.886]], "relaxed_in": "r²SCAN", "starting_structure": "a guess, made by putting other elements into another crystal's structure, and relaxing or resizing it with learned potentials"}, "ground_state": {"method": "r²SCAN", "program": "dft", "energy_above_hull_meV_per_atom": 162, "magnetic_order": "none"}, "notes_on_the_results": {"notes": ["No reliable coefficients were found. A vibration at Γ is imaginary, at 78i cm⁻¹, so in r²SCAN the crystal would distort, unless zero-point motion or heat holds it. The response to a strain is given only at a minimum. That vibration's kinetic energy is 44% S, 35% Au and 20% Sc. Moving the atoms along the vibration at 78i cm⁻¹ would lower the space group to Cm, or further, depending on how its components are combined.", "The remaining notes are on the crystal's structure and ground state.", "Learned potentials relaxed some other structures of this formula and put them higher, and DFT didn't calculate them, so one may still be lower.", "At its size, the gap in r²SCAN is typically 20 to 40% too narrow, by our tests, and can be under half the real one."]}, "run_times": {"this_property": ["r²SCAN DFPT Γ-point phonons, permittivity and Born charges with their ground state (4 atoms, 196 k-points, further k-points of its own for the field's response): 56 s on 4 vCPUs (Intel Xeon)."]}}